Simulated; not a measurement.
{"formula": "MgGeSb2", "space_group": "I-42d", "property": "point defect", "of": {"defect": "Ge on Sb's site"}, "method": {"name": "HSE06 supercell at one k-point, with the atoms held where r²SCAN+rVV10 left them after a search in PBEsol, and corrected for its size", "program": "VASP 6.6.1, with our DFT code for the band gap and the permittivities, our DFT code for the step to the valence-band top, and pydefect 0.10.1 for the correction", "known_error": "This sort of defect wasn't checked systematically, but donors' levels deeper than 0.1 eV were 0.3 eV from measured ones on average, and anion vacancies' 0.5 eV. Any check of this hybrid's levels against measurement, here or in the notes, used r²SCAN's step from the supercell's highest filled level to the valence-band top. None was repeated with the hybrid's own step, which is used here. That step is calculated in our DFT code, and is taken to be the same in VASP."}, "notes": ["Charges from +1 to −1 were calculated, in a supercell of 48 atoms whose images lie 11.8 Å apart. There, at one mean-value k-point, away from Γ, VASP relaxed nine defect structures with PBEsol, and then, with r²SCAN+rVV10, the best at each charge that the defect held. A relaxation stops, often at its first step in the second functional, once it is predicted to gain under 4 meV more in the first or 8 meV in the second, and that gain is counted. One that runs out of steps may have up to 50 meV left. The size correction (after Kumagai and Oba) uses a static permittivity of 14.1 to 14.9 by axis.", "Only the nearest neighbours are listed, so longer bonds may be left out.", "The remaining notes are on the crystal's structure and ground state.", "Without spin–orbit coupling, a narrow gap in r²SCAN+rVV10 of a compound of Sb, Te, Hg or Tl can be too wide as well as too narrow.", "With spin–orbit coupling a gap in r²SCAN+rVV10 is usually too narrow, so it needn't be nearer the real one than the gap without."], "caution": "Some of these results are doubtful; see the notes after them.", "structure": {"cell": {"a": 6.41, "c": 12.089}, "sites": [["Mg", "4a", 0, 0, 0], ["Ge", "4b", 0, 0, 0.5], ["Sb", "8d", 0.2717, 0.25, 0.125]], "relaxed_in": "r²SCAN+rVV10", "starting_structure": "a calculated one from the Alexandria database"}, "values": {"host_band_gap_eV": 1.0, "stable_charges": [0, -1], "transition_levels": [{"charges": "0/-1", "above_valence_band_eV": null, "below_conduction_band_eV": null}]}, "ground_state": {"method": "r²SCAN+rVV10", "program": "our DFT code", "energy_above_hull_meV_per_atom": 94, "magnetic_order": "none"}, "notes_on_the_results": {"notes": ["VASP then ran HSE06 on three of the defect's structures and on the perfect cell, with the atoms held. Those are the states that were stable in r²SCAN or might become so, and the hybrid hasn't tested any other charge. The valence-band top is the perfect cell's highest level, moved by HSE06's own step from its k-point to the true top, and the gap of 1.0 eV is HSE06's by our DFT code. These values leave out spin–orbit coupling, which narrows the ground state's gap by 0.16 eV. The step from the perfect cell's highest filled level to the valence-band top is 0.39 eV, by two HSE06 runs in our DFT code on r²SCAN+rVV10's structures: the perfect supercell at its one k-point, and the crystal's own cell on a k-mesh. Having only one k-point shifts that level, usually downwards through the exact exchange, and counting the step from it cancels that error.", "A carrier that is widely spread in r²SCAN isn't shown to be localised in the hybrid. In so small a cell its exchange with itself and the size correction then make its level too deep, so that isn't settled. In our tests such acceptors came out 0.15 to 0.35 eV deeper than measured.", "As the Fermi level rises through the gap, the defect's charge goes from 0 to −1. (0/−1) isn't settled, and came out 0.13 eV above the valence-band top and 0.87 eV below the conduction-band bottom. No positive state was found to be stable in the gap (though the crossing (+1/0) lies only 0.27 eV inside the valence band).", "Counting from the valence-band top, the study from r²SCAN+rVV10's energies, in the same gap, has (0/−1) shallow, about 0.018 eV from the valence-band top by a hydrogen-like model.", "At a charge of −1, it has 2 Ge at 2.47 Å and 2 Mg at 2.62 Å, where Sb had 2 Ge at 2.64 Å and 2 Mg at 2.81 Å. At a charge of 0, with one unpaired electron and 42% of the atoms' spin on one Ge, it has 2 Ge at 2.47 Å and 2 Mg at 2.65 to 2.70 Å, where Sb had 2 Ge at 2.64 Å and 2 Mg at 2.81 Å."]}, "run_times": {"this_property": ["Our DFT code, r²SCAN single point, 2 runs (8 atoms): 8 s (36 k-points) and 11 s (147 k-points) on 4 vCPUs (AMD EPYC).", "Our DFT code, r²SCAN single point with band energies, 2 runs (8 atoms, 5×5×5 k-mesh): 9 s (bands at 7 k-points) and 21 s (bands at 61 k-points) on 4 vCPUs (AMD EPYC).", "Our DFT code, HSE06 single point with band energies (8 atoms, 75 k-points, bands at 3 k-points): 64 s on 16 vCPUs (AMD EPYC).", "Our DFT code, r²SCAN single point with band energies (8 atoms, 75 k-points, bands at 4 k-points): 7 s on 4 vCPUs (AMD EPYC).", "Our DFT code, r²SCAN DFPT Γ-point phonons, permittivity and Born charges with their ground state (8 atoms, 147 k-points, further k-points of its own for the field's response): 59 s on 16 vCPUs (AMD EPYC).", "pydefect, finite-size charge corrections, 11 runs: 2 to 3 s each on 4 vCPUs, summing to 28 s.", "Our DFT code, HSE06 single point of the perfect supercell for the step to the valence-band top (48 atoms, 1 k-point): 10 s on 16 vCPUs (Intel Xeon).", "Our DFT code, HSE06 single point with band edges for the step to the valence-band top (8 atoms, 100 k-points): 11 s on 16 vCPUs (Intel Xeon).", "Its runs, timed or not, include those on the perfect crystal, and the semilocal search for the defect's structures."]}}